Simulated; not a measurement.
{"material": "amorphous Ti₀.₈La₀.₂O₁.₉ on monolayer MoS₂", "family": "amorphous insulators on monolayer channels", "design": {"channel": "MoS2", "host": "Ti", "guest": "La", "share": 0.2, "nitrogen": 0}, "what": "one periodic stack of amorphous Ti₀.₈La₀.₂O₁.₉ and monolayer MoS₂, with two interfaces", "formula": "La8Mo12Ti32H8O80S24", "method": "A stack is periodic, with one perfect trigonal prismatic sheet of 12 formula units between the two faces of a film of the insulator. The film was melted and quenched alone by the learned potential PET-MAD, with every mass set to 25 u, and four hydrogens on each face, which extra anions balance (two H₂O in an oxide). Restraints kept it within 21 Å, the anions apart, and each hydrogen on an anion near its face. That potential, with D3's dispersion, laid the sheet on the film and set the stack's height. Then r²SCAN+rVV10 relaxed its atoms for up to about eight steps at Γ, and r²SCAN at one other k-point lined up the sheet and the film's middle by the potentials at their atoms. The insulator's edges are medians over 6 cells of the glass alone, which PET-MAD quenched and r²SCAN relaxed. They are from PBE0 with 1/ε∞ of exact exchange, in one snapshot of PET-MAD's zero-point and 300 K vibrations. The sheet is cut from the 2H crystal, as r²SCAN+rVV10 relaxes that. Its edges are the free sheet's in HSE06, each moved as spin–orbit coupling moves r²SCAN's. The code is our DFT code, but for the crystal, the spin–orbit shifts and the glass's ε∞, which are VASP's.", "check_against_measurements": {"summary": "This method failed its check, against 20 barriers for holes by photoemission on MoS₂ and WS₂ of one or more layers. A change of insulator was 1.31 eV off (root mean square), where 0.5 was allowed and predicting no change gives 1.28. The values were 1.0 eV off, and the worst, one each of TiO₂ and ZnO, 2.5 eV. Three changes of channel on silica were 0.95 eV off, against 0.57. Six conduction edges by internal photoemission were from 0.4 eV too low to 1.4 eV too high. These figures are from before hydrogen was tethered to the anions in the melt. The channel's gap, which the barrier for electrons subtracts, is unchecked, as are the density, the permittivity and the bonds.", "properties": {}}, "caveats": ["The barriers rest on the dipoles of the film's faces, which the potential and the assumed amount of hydrogen set, and the standard errors leave that out. The potential feels no long-range field, and nothing keeps a film unpolarised. So a stack's barriers are for the film's middle, between faces whose own can differ by 2 eV. An insulator that is grown on a sheet may meet it quite differently, and its screening of the sheet's gap isn't included.", "A stack has a gap if r²SCAN gives it over 0.3 eV at its one k-point. The others are averaged in, and the mean is unsound if they are the majority.", "By our own rule, a cell is partly crystallised if its cations' strongest Bragg peak is over half a perfect crystal's. Glassy ones have 0.15 to 0.4 of it, and some lie between.", "The hybrid's gaps of these glasses can miss those of real films by about 2 eV either way. Silica's is 9.9 eV against a measured 8.9 (Afanas'ev and Stesmans, 2000).", "The quick quench leaves defects in some films, such as molecules of water, or silicon with under four anions."], "against_photoemission": "This very pair wasn't compared. In the check's TiO₂ on monolayer MoS₂, the barrier for holes is within 0.1 eV of one group's measured value. In the check's TiO₂ on multilayer MoS₂, the barrier for holes is 2.49 eV above one group's measured value. Those two groups' measurements conflict by about 2.5 eV, once the calculated change with thickness is allowed for. This design may miss by another amount.", "this_stack": {"electron_barrier_ev": 0.913, "hole_barrier_ev": 1.827, "r2scan_gap_at_one_k_point_ev": 1.951}, "mean_of_all_stacks": {"electron_barrier_ev": 1.113, "hole_barrier_ev": 1.63, "percent_with_a_gap": 100.0}, "partly_crystallised": false, "strongest_bragg_peak_of_the_cations": 0.241, "closest_pair_across_without_hydrogen": {"atoms": "S–O", "angstrom": 2.82}, "hydrogens_on_no_anion": 0, "oxygens_with_two_or_more_hydrogens": 1, "quench_ps": 14.4, "structure_from_learned_potential": {"lattice_angstrom": [[11.0, 0.0, 0.0], [-5.5, 9.526, 0.0], [0.0, 0.0, 24.582]], "sites_fractional": [["Mo", 0.1861, 0.6625, 0.0515], ["S", 0.8481, 0.3261, 0.9901], ["S", 0.8506, 0.3307, 0.1159], ["Mo", 0.3518, 0.9958, 0.0529], ["S", 0.0178, 0.6617, 0.9882], ["S", 0.0197, 0.6634, 0.1139], ["Mo", 0.1867, 0.1628, 0.052], ["S", 0.851, 0.8295, 0.9888], ["S", 0.8522, 0.8289, 0.1152], ["Mo", 0.3513, 0.4952, 0.0522], ["S", 0.0167, 0.1635, 0.9902], ["S", 0.019, 0.1613, 0.1139], ["Mo", 0.5183, 0.8291, 0.0532], ["S", 0.1844, 0.4947, 0.9887], ["S", 0.1853, 0.4967, 0.1152], ["Mo", 0.5173, 0.3287, 0.0526], ["S", 0.1865, 0.9964, 0.989], ["S", 0.1842, 0.9954, 0.1156], ["Mo", 0.6846, 0.662, 0.0523], ["S", 0.3519, 0.3296, 0.989], ["S", 0.3513, 0.3298, 0.1156], ["Mo", 0.8495, 0.9945, 0.0524], ["S", 0.5178, 0.6626, 0.9893], ["S", 0.5178, 0.6616, 0.1158], ["Mo", 0.6831, 0.1617, 0.0536], ["S", 0.3539, 0.8301, 0.9894], ["S", 0.3505, 0.8284, 0.1159], ["Mo", 0.8501, 0.4948, 0.052], ["S", 0.5182, 0.1623, 0.9898], ["S", 0.5167, 0.1629, 0.1165], ["Mo", 0.0187, 0.8299, 0.0515], ["S", 0.6835, 0.4947, 0.9889], ["S", 0.6848, 0.4959, 0.1155], ["Mo", 0.017, 0.3299, 0.0526], ["S", 0.6837, 0.9962, 0.9899], ["S", 0.6849, 0.9958, 0.1167], ["O", 0.0821, 0.6699, 0.5145], ["O", 0.1357, 0.241, 0.4109], ["Ti", 0.6131, 0.5353, 0.5961], ["O", 0.3474, 0.5461, 0.3831], ["O", 0.93, 0.9441, 0.6344], ["La", 0.0817, 0.3997, 0.3638], ["O", 0.2269, 0.8418, 0.8785], ["Ti", 0.4536, 0.7303, 0.3916], ["Ti", 0.3255, 0.4198, 0.5593], ["O", 0.7476, 0.3063, 0.6512], ["O", 0.0989, 0.7499, 0.6366], ["Ti", 0.6396, 0.7788, 0.2599], ["O", 0.9518, 0.6528, 0.2338], ["O", 0.1773, 0.1502, 0.6508], ["Ti", 0.7789, 0.828, 0.6707], ["O", 0.6625, 0.1033, 0.2647], ["Ti", 0.3273, 0.1073, 0.2944], ["O", 0.9514, 0.4102, 0.8808], ["O", 0.0797, 0.0898, 0.8878], ["O", 0.2038, 0.3483, 0.821], ["O", 0.9241, 0.7692, 0.8232], ["O", 0.65, 0.8904, 0.6816], ["O", 0.4904, 0.518, 0.5248], ["Ti", 0.9921, 0.8576, 0.7641], ["O", 0.2226, 0.281, 0.5116], ["O", 0.3742, 0.9896, 0.5256], ["Ti", 0.8377, 0.5354, 0.3976], ["Ti", 0.5507, 0.3162, 0.8161], ["La", 0.0653, 0.6515, 0.8445], ["O", 0.7405, 0.0384, 0.3569], ["O", 0.1176, 0.448, 0.4585], ["O", 0.6355, 0.8107, 0.4287], ["O", 0.9785, 0.8405, 0.5303], ["O", 0.7243, 0.3424, 0.3828], ["O", 0.5632, 0.0159, 0.6139], ["Ti", 0.7666, 0.9968, 0.7872], ["O", 0.9789, 0.2694, 0.5452], ["O", 0.9954, 0.4673, 0.6071], ["O", 0.8706, 0.2272, 0.4376], ["O", 0.6047, 0.8283, 0.8021], ["O", 0.1451, 0.9939, 0.4358], ["O", 0.7351, 0.1262, 0.7614], ["La", 0.3976, 0.3675, 0.432], ["O", 0.603, 0.7279, 0.3322], ["O", 0.8161, 0.6468, 0.3361], ["Ti", 0.1025, 0.0827, 0.365], ["O", 0.2693, 0.5697, 0.5488], ["O", 0.3136, 0.9843, 0.6714], ["Ti", 0.8554, 0.2798, 0.6002], ["O", 0.6369, 0.5, 0.6639], ["O", 0.3676, 0.2492, 0.2481], ["O", 0.6154, 0.5031, 0.8138], ["Ti", 0.2008, 0.171, 0.8331], ["O", 0.0007, 0.5638, 0.3811], ["Ti", 0.706, 0.2692, 0.4637], ["O", 0.5502, 0.8555, 0.5434], ["O", 0.7114, 0.2181, 0.5383], ["O", 0.3415, 0.7524, 0.4465], ["Ti", 0.722, 0.7239, 0.3863], ["O", 0.6727, 0.6404, 0.2331], ["Ti", 0.5359, 0.8282, 0.6172], ["Ti", 0.9719, 0.9114, 0.4611], ["O", 0.5285, 0.2354, 0.458], ["Ti", 0.1572, 0.4579, 0.7565], ["O", 0.9472, 0.2298, 0.2221], ["O", 0.6853, 0.2796, 0.8369], ["O", 0.4996, 0.2559, 0.7471], ["O", 0.6866, 0.3896, 0.2688], ["O", 0.2519, 0.4377, 0.6312], ["O", 0.0212, 0.1646, 0.3194], ["Ti", 0.4255, 0.719, 0.7731], ["Ti", 0.8465, 0.1098, 0.2925], ["O", 0.9029, 0.9247, 0.3891], ["O", 0.2534, 0.6162, 0.8092], ["O", 0.4197, 0.8456, 0.3486], ["O", 0.874, 0.2977, 0.3099], ["O", 0.3479, 0.7423, 0.635], ["O", 0.5018, 0.8149, 0.2433], ["O", 0.9074, 0.1813, 0.6454], ["Ti", 0.8578, 0.2843, 0.8321], ["O", 0.3138, 0.1807, 0.366], ["O", 0.8177, 0.4671, 0.4736], ["O", 0.1247, 0.2908, 0.7241], ["O", 0.1382, 0.9986, 0.3067], ["O", 0.3801, 0.56, 0.7353], ["Ti", 0.7825, 0.5829, 0.2656], ["Ti", 0.2344, 0.8057, 0.6927], ["O", 0.872, 0.7103, 0.4444], ["Ti", 0.034, 0.2464, 0.483], ["La", 0.3755, 0.3528, 0.6954], ["O", 0.3973, 0.8471, 0.7377], ["O", 0.4954, 0.1147, 0.3319], ["O", 0.7998, 0.943, 0.2569], ["Ti", 0.4811, 0.9509, 0.2822], ["O", 0.1432, 0.0496, 0.7779], ["O", 0.8614, 0.1115, 0.8449], ["O", 0.1007, 0.7719, 0.7486], ["La", 0.3757, 0.0016, 0.423], ["Ti", 0.1896, 0.5567, 0.6243], ["O", 0.8482, 0.7346, 0.7118], ["O", 0.8944, 0.9804, 0.7372], ["O", 0.9106, 0.0386, 0.4802], ["Ti", 0.9079, 0.6468, 0.5147], ["Ti", 0.204, 0.6167, 0.4896], ["O", 0.7928, 0.5715, 0.5744], ["Ti", 0.7613, 0.0251, 0.4279], ["Ti", 0.0175, 0.1293, 0.6805], ["La", 0.8824, 0.5491, 0.6728], ["O", 0.6104, 0.0459, 0.4564], ["Ti", 0.5467, 0.0198, 0.5383], ["La", 0.5671, 0.1044, 0.7002], ["O", 0.6238, 0.5487, 0.4084], ["O", 0.635, 0.7132, 0.6146], ["O", 0.3442, 0.9685, 0.253], ["La", 0.1701, 0.9686, 0.5954], ["Ti", 0.6897, 0.2573, 0.3114], ["O", 0.9779, 0.4134, 0.7773], ["O", 0.1464, 0.569, 0.6987], ["O", 0.4307, 0.3638, 0.6034], ["O", 0.3799, 0.2243, 0.8528], ["H", 0.4618, 0.3165, 0.237], ["H", 0.9678, 0.1846, 0.1922], ["H", 0.9018, 0.2766, 0.2056], ["H", 0.0317, 0.7451, 0.2395], ["H", 0.2981, 0.9337, 0.8895], ["H", 0.9876, 0.0808, 0.8804], ["H", 0.2365, 0.4099, 0.8522], ["H", 0.7006, 0.5934, 0.8155]]}, "structure_after_r2scan": {"lattice_angstrom": [[11.0, 0.0, 0.0], [-5.5, 9.526, 0.0], [0.0, 0.0, 24.582]], "sites_fractional": [["Mo", 0.1914, 0.6601, 0.0498], ["S", 0.8543, 0.3232, 0.9887], ["S", 0.8561, 0.3278, 0.1149], ["Mo", 0.3566, 0.9924, 0.0507], ["S", 0.0236, 0.6593, 0.986], ["S", 0.0252, 0.6613, 0.1126], ["Mo", 0.1915, 0.1597, 0.0502], ["S", 0.8563, 0.827, 0.9865], ["S", 0.8578, 0.8257, 0.1139], ["Mo", 0.357, 0.4929, 0.0505], ["S", 0.0224, 0.1614, 0.9884], ["S", 0.025, 0.1583, 0.1131], ["Mo", 0.5236, 0.8261, 0.0513], ["S", 0.1896, 0.4916, 0.9868], ["S", 0.1914, 0.4947, 0.1143], ["Mo", 0.5239, 0.3264, 0.0504], ["S", 0.1919, 0.9942, 0.9864], ["S", 0.1898, 0.9923, 0.1139], ["Mo", 0.6907, 0.6596, 0.0505], ["S", 0.3575, 0.3267, 0.9866], ["S", 0.3576, 0.3265, 0.1138], ["Mo", 0.8559, 0.992, 0.0508], ["S", 0.5237, 0.6601, 0.9871], ["S", 0.5239, 0.659, 0.1143], ["Mo", 0.6892, 0.1585, 0.0521], ["S", 0.3593, 0.8271, 0.9871], ["S", 0.356, 0.8256, 0.1144], ["Mo", 0.8566, 0.493, 0.0504], ["S", 0.5243, 0.159, 0.9874], ["S", 0.5218, 0.1593, 0.1148], ["Mo", 0.0243, 0.8274, 0.0495], ["S", 0.6903, 0.4929, 0.9865], ["S", 0.6906, 0.4932, 0.1141], ["Mo", 0.0232, 0.3273, 0.0515], ["S", 0.6895, 0.9931, 0.9876], ["S", 0.6901, 0.9917, 0.1153], ["O", 0.0784, 0.6676, 0.5149], ["O", 0.1333, 0.2409, 0.4114], ["Ti", 0.609, 0.533, 0.5989], ["O", 0.3473, 0.5494, 0.3836], ["O", 0.9252, 0.9414, 0.6368], ["La", 0.0847, 0.4008, 0.3626], ["O", 0.2406, 0.8577, 0.8751], ["Ti", 0.453, 0.7339, 0.3927], ["Ti", 0.3218, 0.4194, 0.5606], ["O", 0.745, 0.3055, 0.653], ["O", 0.0943, 0.7508, 0.6369], ["Ti", 0.6377, 0.7801, 0.2603], ["O", 0.9534, 0.6536, 0.2358], ["O", 0.1725, 0.1514, 0.6517], ["Ti", 0.7721, 0.8265, 0.6728], ["O", 0.6623, 0.1049, 0.2652], ["Ti", 0.3245, 0.1085, 0.2955], ["O", 0.9564, 0.4202, 0.8818], ["O", 0.076, 0.0879, 0.8848], ["O", 0.2452, 0.3453, 0.8128], ["O", 0.931, 0.7731, 0.8257], ["O", 0.6442, 0.8909, 0.6825], ["O", 0.4847, 0.5153, 0.5252], ["Ti", 0.9883, 0.8558, 0.7649], ["O", 0.219, 0.2801, 0.5128], ["O", 0.3722, 0.9915, 0.5266], ["Ti", 0.8407, 0.5382, 0.398], ["Ti", 0.5397, 0.3069, 0.8188], ["La", 0.0751, 0.6615, 0.8459], ["O", 0.741, 0.04, 0.3574], ["O", 0.116, 0.447, 0.4579], ["O", 0.634, 0.8127, 0.4293], ["O", 0.9742, 0.839, 0.5315], ["O", 0.725, 0.3449, 0.3828], ["O", 0.5608, 0.0164, 0.6146], ["Ti", 0.7674, 0.003, 0.7899], ["O", 0.9755, 0.2709, 0.5454], ["O", 0.9907, 0.4672, 0.608], ["O", 0.8666, 0.2282, 0.4387], ["O", 0.6057, 0.8322, 0.8031], ["O", 0.1425, 0.9934, 0.4385], ["O", 0.7337, 0.1295, 0.7629], ["La", 0.3953, 0.368, 0.4339], ["O", 0.6019, 0.7302, 0.3326], ["O", 0.8137, 0.6451, 0.3368], ["Ti", 0.0979, 0.08, 0.3662], ["O", 0.2658, 0.57, 0.5488], ["O", 0.3116, 0.9846, 0.6714], ["Ti", 0.8505, 0.2794, 0.601], ["O", 0.6353, 0.4995, 0.6665], ["O", 0.359, 0.254, 0.2514], ["O", 0.5609, 0.4835, 0.8213], ["Ti", 0.2068, 0.1589, 0.8327], ["O", 0.0043, 0.5667, 0.3828], ["Ti", 0.703, 0.2707, 0.4636], ["O", 0.551, 0.8577, 0.5439], ["O", 0.7071, 0.2186, 0.5388], ["O", 0.3389, 0.7543, 0.447], ["Ti", 0.7195, 0.7236, 0.3868], ["O", 0.6727, 0.6422, 0.2339], ["Ti", 0.532, 0.8286, 0.6177], ["Ti", 0.9681, 0.9098, 0.4624], ["O", 0.5255, 0.2377, 0.4578], ["Ti", 0.1587, 0.4641, 0.7547], ["O", 0.9507, 0.2297, 0.2217], ["O", 0.693, 0.2986, 0.8358], ["O", 0.4936, 0.254, 0.7489], ["O", 0.6869, 0.3913, 0.2685], ["O", 0.2459, 0.4375, 0.6319], ["O", 0.0201, 0.1638, 0.3198], ["Ti", 0.4267, 0.7218, 0.7736], ["Ti", 0.8453, 0.1116, 0.2929], ["O", 0.9038, 0.9228, 0.3891], ["O", 0.2568, 0.6131, 0.8101], ["O", 0.4223, 0.853, 0.3496], ["O", 0.8743, 0.2989, 0.3102], ["O", 0.3434, 0.7445, 0.6348], ["O", 0.4996, 0.8166, 0.244], ["O", 0.9002, 0.1769, 0.6448], ["Ti", 0.8626, 0.296, 0.833], ["O", 0.3098, 0.1758, 0.3683], ["O", 0.8151, 0.4675, 0.4741], ["O", 0.1136, 0.2923, 0.7238], ["O", 0.1362, 0.9967, 0.308], ["O", 0.379, 0.566, 0.7328], ["Ti", 0.7822, 0.5844, 0.266], ["Ti", 0.2306, 0.8054, 0.6926], ["O", 0.8705, 0.7096, 0.4452], ["Ti", 0.0316, 0.2476, 0.4835], ["La", 0.3694, 0.3521, 0.6989], ["O", 0.393, 0.8461, 0.7384], ["O", 0.4945, 0.1195, 0.3317], ["O", 0.7969, 0.9436, 0.2572], ["Ti", 0.4806, 0.954, 0.2824], ["O", 0.1434, 0.0475, 0.7745], ["O", 0.8662, 0.1238, 0.8458], ["O", 0.0954, 0.7687, 0.7482], ["La", 0.3716, 0.0024, 0.4235], ["Ti", 0.1861, 0.5577, 0.6232], ["O", 0.84, 0.7328, 0.7149], ["O", 0.8898, 0.9817, 0.7392], ["O", 0.9067, 0.0391, 0.4797], ["Ti", 0.9037, 0.645, 0.5159], ["Ti", 0.2007, 0.6161, 0.4892], ["O", 0.7875, 0.5691, 0.5753], ["Ti", 0.7582, 0.0281, 0.429], ["Ti", 0.0114, 0.1277, 0.6814], ["La", 0.8811, 0.5477, 0.6757], ["O", 0.6062, 0.0474, 0.4564], ["Ti", 0.545, 0.0213, 0.5389], ["La", 0.5626, 0.1022, 0.7019], ["O", 0.6204, 0.5501, 0.4095], ["O", 0.6302, 0.7113, 0.6167], ["O", 0.3432, 0.9723, 0.2534], ["La", 0.1669, 0.9704, 0.5966], ["Ti", 0.6889, 0.2598, 0.3117], ["O", 0.9804, 0.4215, 0.7778], ["O", 0.144, 0.572, 0.6987], ["O", 0.4271, 0.3651, 0.6058], ["O", 0.3765, 0.1877, 0.8559], ["H", 0.4496, 0.3184, 0.236], ["H", 0.9801, 0.1859, 0.1941], ["H", 0.9048, 0.2721, 0.202], ["H", 0.0341, 0.7465, 0.2396], ["H", 0.3065, 0.9559, 0.8808], ["H", 0.9908, 0.0943, 0.8779], ["H", 0.3093, 0.4174, 0.8377], ["H", 0.6435, 0.5752, 0.8239]]}, "definitions": "The barrier for holes is the channel's valence edge less the insulator's, and that for electrons is the insulator's conduction edge less the channel's. By our own rule, the glass's valence edge passes over one filled level for every 20 anions, which in oxides usually puts it 0.2 to 0.7 eV under the highest, and with nitrogen can put it further. Its conduction edge passes over up to as many empty levels that are spread over fewer than ten atoms.", "run_times": ["r²SCAN and HSE06 on the channel in our DFT code, 2 runs (3 to 12 atoms): 8 to 30 s each on 16 vCPUs (AMD EPYC, Intel Xeon).", "melt, quench and vibrations of the glass with PET-MAD, 6 runs (116 atoms): 938 to 2,749 s each on 4 vCPUs (AMD EPYC, Intel Xeon).", "r²SCAN relaxation of the glass in our DFT code, 6 runs (116 atoms): 180 to 1,814 s each on 16 vCPUs (AMD EPYC, Intel Xeon).", "levels of the glass in our DFT code, once with HSE06 and twice with dielectric-dependent PBE0, 6 runs (116 atoms): 400 to 1,444 s each on 16 vCPUs (AMD EPYC, Intel Xeon).", "melt and quench of the film with PET-MAD, 16 runs (128 atoms): 2,041 to 2,748 s each on 4 vCPUs (AMD EPYC).", "relaxation of the sheet on the film with PET-MAD and D3, 16 runs (164 atoms): 357 to 690 s each on 4 vCPUs (AMD EPYC).", "r²SCAN+rVV10 relaxation of the stack in our DFT code, 15 runs (164 atoms): 71 to 168 s each on 16 vCPUs (AMD EPYC, Intel Xeon).", "r²SCAN+rVV10 relaxation of the stack in our DFT code, with no result as it stopped with an error, 2 runs: 251 to 254 s each on 16 vCPUs (AMD EPYC)."]}